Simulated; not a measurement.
{"formula": "Pd2RhSe4", "space_group": "P-1", "property": "orbital make-up of the electronic states", "method": {"name": "r²SCAN, with Löwdin's projections of the states", "program": "our DFT code", "known_error": "In our tests on 61 crystals, our DFT code and VASP agreed within 0.05 eV on a centre and 1 point on a share nine times in ten, but another choice of orbitals often changes a share by 10 to 60% of itself, and typically moves a centre by 0.1 eV, or by 0.3 for an early metal's d and 0.7 for a metal's p."}, "notes": ["Our DFT code projects the states on free atoms' orbitals, made orthogonal by Löwdin's method, and our own script averages over energy, so counts and shares are approximate.", "A shell's centre is the mean energy of the middle 80% of its filled states, over all its element's atoms, and its marks are the means around their 10% and 90% points. Its count includes its share of the bonds, so a formally empty shell has one too.", "Energies are from the Fermi level, and states are counted down to −12 eV, or −17 for Se 4p. A shell may have gaps between its marks, so its centre is a mean and needn't be a level. Weight in a distant band can pull a mark far out, and the centre too.", "Densities of states are of both spins, and are converged to about 5%, except beside narrow peaks and in dips. Those at the Fermi level are averaged over about 0.1 eV, so beside a steep edge they take in its tail.", "The rest of the states lies in shells that aren't named, such as most elements' outer s, or in no orbital, as between the atoms. Most metals' empty p shells aren't projected on, so their neighbours' counts and shares take in part of that weight.", "These states are calculated without spin–orbit coupling, which would split Se 4p."], "values": {"filled_shells": {"Pd 4d": {"electrons_per_atom": 8.9, "centre_eV": -3.39, "lower_mark_eV": -5.4, "upper_mark_eV": -1.5}, "Rh 4d": {"electrons_per_atom": 8.0, "centre_eV": -2.87, "lower_mark_eV": -5.4, "upper_mark_eV": -1.1}, "Se 4p": {"electrons_per_atom": 4.3, "centre_eV": -3.95, "lower_mark_eV": -6.1, "upper_mark_eV": -0.9}}, "states_at_the_fermi_level_per_eV_per_atom": 0.5, "mean_states_per_eV_per_atom_in_ranges_from_the_fermi_level": {"−1.5 to 0 eV": 0.61, "−0.3 to 0 eV": 0.51, "0 to 0.3 eV": 0.58, "0 to 1.5 eV": 0.52}, "shares_at_the_fermi_level_percent": {"Se 4p": 51, "Pd 4d": 27, "Rh 4d": 15, "the rest": 7}, "states_at_the_fermi_level_per_eV_per_atom_of_its_element": {"Pd 4d": 0.47, "Rh 4d": 0.52, "Se 4p": 0.44}}, "structure": {"cell": {"a": 3.937, "b": 6.245, "c": 6.289, "alpha": 64.55, "beta": 86.74, "gamma": 77.41}, "sites": [["Pd", "2i", 0.3371, 0.4522, 0.3114], ["Rh", "1a", 0, 0, 0], ["Se", "2i", 0.0923, 0.7777, 0.4412], ["Se", "2i", 0.4138, 0.2428, 0.0367]], "relaxed_in": "r²SCAN", "starting_structure": "a calculated one from the Alexandria database"}, "ground_state": {"method": "r²SCAN", "program": "our DFT code", "energy_above_hull_meV_per_atom": 81, "magnetic_order": "none"}, "notes_on_the_results": {"notes": ["Within 1.5 eV of the Fermi level the density of states, per eV and atom and averaged over about 0.1 eV, is highest (0.86) at −1.15 eV. Within 1.5 eV of the Fermi level it is lowest (0.40) at +0.60 eV."]}, "run_times": {"this_property": ["Our DFT code, r²SCAN single point with density of states (7 atoms, 378 k-points, 2,448-point k-mesh for the density of states): 83 s on 16 vCPUs (Intel Xeon)."]}}